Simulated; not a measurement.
{"formula": "LaMgPt4Al2", "space_group": "R-3m", "property": "electric field gradients and quadrupole couplings", "method": {"name": "r²SCAN", "program": "dft", "known_error": "In our tests on 74 crystals, 83 quadrupole couplings of various elements lay typically 10% from the measured ones, and within 25% four times in five, though small ones can be far off."}, "notes": ["Spin–orbit coupling is left out, which can move the gradients at and beside Pt. In our tests it moved some heavy elements' by next to nothing, and Bi's in Bi₂Se₃ by over half."], "caution": "Some of these results are doubtful; see the notes after them.", "values": {"sites": null}, "structure": {"cell": {"a": 4.29, "c": 26.902}, "sites": [["La", "3a", 0, 0, 0], ["Mg", "3b", 0, 0, 0.5], ["Pt", "6c", 0, 0, 0.1331], ["Pt", "6c", 0, 0, 0.4046], ["Al", "6c", 0, 0, 0.2354]], "relaxed_in": "r²SCAN", "starting_structure": "a calculated one from the Alexandria database"}, "ground_state": {"method": "r²SCAN", "program": "dft", "energy_above_hull_meV_per_atom": 34, "magnetic_order": "none"}, "notes_on_the_results": {"notes": ["The gradients are for atoms at rest. Vzz is the tensor's principal value of largest size, in 10²¹ V/m², and η its asymmetry. A site's number counts its element's sites in the structure's order. None is given as a value, since a gradient at Pt didn't settle.", "The gradient at Pt1 didn't settle, since its Vzz of about −0.19 changes by 0.09 on a coarser mesh of k-points.", "At Pt2, Vzz = +7.60 along c (towards a neighbouring Mg) and η = 0.", "By Löwdin's projections, Pt2's d orbitals hold 9.09 electrons, and dxy + dx²−y² − (dxz + dyz)/2 − dz² is −0.14, with z along the axis of Vzz. These counts move charge from anions to cations, so they compare only between sites with like neighbours, and to about 0.03 electron. A positive imbalance makes Vzz more positive, but uneven p orbitals, which aren't counted, often outweigh it.", "Vzz at other sites: La −11.3, Mg +0.16, Al +1.96.", "At another element's site that isn't called unsure, a coarser mesh of k-points may change the gradient by up to a quarter, or by 0.04 × 10²¹ V/m² where it is small."]}, "run_times": {"this_property": ["r²SCAN single point with electric field gradients (8 atoms, 3,200 k-points, 800 eV cutoff): 42 s on 16 vCPUs (AMD EPYC).", "r²SCAN single point with electric field gradients (8 atoms, 1,350 k-points, 800 eV cutoff): 90 s on 4 vCPUs (AMD EPYC).", "r²SCAN single point (8 atoms, 722 k-points): 20 s on 4 vCPUs (AMD EPYC).", "Together these used 19 vCPU-minutes."]}}